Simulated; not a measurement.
{"formula": "Y4Zr3O12", "space_group": "P-1", "property": "band gap", "method": {"name": "HSE06, without phonons or spin–orbit coupling, but for the values that name the coupling", "program": "dft"}, "notes": ["HSE06's band edges were sought on its k-mesh, at points where the ground state's bands lie at or near their edges, and where its own levels pointed to a narrower gap. So a place that symmetry doesn't fix is usually taken from those bands, and is only rough.", "Coordinates of k are in the reciprocal axes of the conventional cell."], "caution": "The crystal's structure or ground state is in some doubt; see the notes after the results.", "structure": {"cell": {"a": 6.362, "b": 6.443, "c": 12.768, "alpha": 99.29, "beta": 99.25, "gamma": 99.33}, "sites": [["Y", "2i", 0.1129, 0.134, 0.4015], ["Y", "2i", 0.1914, 0.3898, 0.6819], ["Y", "2i", 0.2034, 0.3897, 0.1813], ["Y", "2i", 0.3584, 0.6948, 0.9479], ["Zr", "2i", 0.1079, 0.1434, 0.9056], ["Zr", "2i", 0.3528, 0.6733, 0.4471], ["Zr", "2i", 0.4913, 0.9933, 0.7469], ["O", "2i", 0.0648, 0.8321, 0.9621], ["O", "2i", 0.0717, 0.4146, 0.8423], ["O", "2i", 0.0899, 0.8187, 0.4614], ["O", "2i", 0.0931, 0.4333, 0.3423], ["O", "2i", 0.1804, 0.0562, 0.7158], ["O", "2i", 0.1839, 0.0353, 0.2048], ["O", "2i", 0.3144, 0.4046, 0.029], ["O", "2i", 0.3275, 0.4231, 0.5336], ["O", "2i", 0.4224, 0.0758, 0.9056], ["O", "2i", 0.426, 0.6966, 0.2934], ["O", "2i", 0.4278, 0.6833, 0.7787], ["O", "2i", 0.4717, 0.1112, 0.4107]], "relaxed_in": "r²SCAN", "starting_structure": "a calculated one from the Materials Project"}, "values": {"band_gap_eV": 5.87, "gap_type": "indirect, but nearly direct", "valence_top_at": "zone-boundary point k = (0.5, 0, −0.5)", "conduction_bottom_at": "near k = (0.17, 0.03, 0.23)", "least_direct_gap_eV": 5.88, "least_direct_gap_at": "zone-boundary point k = (0.5, 0, −0.5)", "band_gap_with_spin_orbit_eV": 5.87}, "ground_state": {"method": "r²SCAN", "program": "dft", "energy_above_hull_meV_per_atom": 7, "band_gap_eV": 4.76, "magnetic_order": "none"}, "notes_on_the_results": {"notes": ["Spin–orbit coupling doesn't change the gap in r²SCAN on this structure, and so is taken not to change HSE06's.", "The remaining notes are on the crystal's structure and ground state.", "The crystal lies 7 meV per atom above another structure of this formula, one from the Materials Project in space group P-1 too but with its atoms arranged differently."], "on_the_method": {"known_error": "In our tests on crystals other than halides to which it gave 4 to 6 eV, HSE06 missed 14 measured band gaps by 0.4 eV on average, nearly always too narrow, and 28 edges of absorption by as much, either way."}}, "run_times": {"this_property": ["HSE06 single point with band energies (38 atoms, 12 k-points, bands at 8 k-points): 67 s on 16 vCPUs (AMD EPYC).", "r²SCAN+SOC single point with band energies (38 atoms, 24 k-points, with a search for the band edges over many further k-points): 56 s on 16 vCPUs (AMD EPYC).", "Together these used 33 vCPU-minutes.", "Of these, the runs added for a study of the band edges with spin–orbit coupling (methods run: r²SCAN+SOC) used 15 vCPU-minutes.", "A calculation may also rest on runs that weren't added for it."]}}